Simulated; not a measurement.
{"what": "The passage of one Ti atom through monolayer InSe with no defect.", "series": ["Metals through monolayer InSe with no defect (the metal changes)", "Ti through openings in monolayer InSe (the opening changes)", "Ti through sheets with no defect (the sheet changes)"], "method": "Plane-wave PAW DFT in our DFT code, with a smooth cutoff about 450 eV, Gaussian smearing of 0.01 eV, a dipole correction and a search for lower electronic states at each minimum and top. Structures, and every value that names no other method, are from r²SCAN+rVV10 on Γ alone, at its own lattice constant. The values of HSE06+rVV10, rev-vdW-DF2, RPBE are single points at those structures, and not their own minima or saddles. HSE06's rVV10 has our DFT code's own fitted damping. RPBE has no dispersion. Each value under energies includes the change that r²SCAN+rVV10 gave on a Γ-centred 3×3 k-mesh. The periodic cell is neutral, with one guest, and the sheet free-standing, with no substrate, metal film or field. Energies are static, with no zero-point or thermal terms, and with collinear spin and no spin–orbit coupling.", "search": "The learned potential PET-MAD-S 1.6 proposed the structures: it dropped the atom on up to ten spots of each face (or of one, where they're alike) and put it at 16 random places in the sheet, all within 2.9 Å of the cell's middle, and relaxed 3 ways through, of which 1 had its minima relaxed in DFT. The minima and tops given here were then relaxed in r²SCAN+rVV10, with every atom free and the cell fixed, the tops by a climbing elastic band. The atom was also dropped on any of the usual sites that those lacked in r²SCAN+rVV10 itself. The path is the lowest over all those hops, which may be joined through copies by symmetry. Hops that looked far lower than the highest weren't climbed. No path was tried on which the atom stays behind in place of one of the sheet's, so a lower route may exist. The landings and the path were chosen on the coarser k-mesh. In choosing the deepest minimum, two more within 0.15 eV of the lowest were also compared on the finer one.", "lab_check": "The barriers are unchecked, as we found no measured one for a metal's passage through a known opening. Against related measurements, mostly on supported sheets or bulk crystals, r²SCAN+rVV10 missed two of our marks. Taking a top under the free atom's energy plus 0.3 eV as passable, it gave 4 of 5 reported outcomes (3 of them inferred with DFT's help), but not the only one that was blocked, Au at bilayer silica. For K on graphene it gave a binding 46% (0.46 eV) stronger, and a height just over 7% lower, than those on graphite, against marks of 25% and 7%. It met our marks on 6 bond lengths in graphene's holes (1.2% off on average; 4 are EXAFS fits of N-doped carbon powders) and on adatoms' sites and magnetism (5 of 6 right, but not Co's site).", "known_errors": "The search can miss a lower path or minimum. A second one, with other random starts and twice the effort, moved 5 of 58 random cases' barriers by over 0.1 eV: one down by 0.4 eV (53%), and four up by 8 to 14%. Another learned potential led DFT to a barrier over 0.1 eV lower in 2 of 27 (by 4 to 5%), and to such a deeper minimum in 1 of 28 (by 7% of its binding). Cells about twice as large moved 10 barriers by 0.05 eV on average (1.5% of their mean, but 45% of the smallest), and their binding energies by up to 7%, though the cases that depend most on the k-mesh weren't among them. In 4 cases VASP, on the same structures, differed by up to 0.02 eV in the barrier (at most 8%) and up to 0.13 eV in the binding energy (29% of that one).", "definitions": "A minimum counts if the guest has pulled none of the sheet's atoms from its place, or else only where no other was found. A landing is the lowest such one that an atom dropped from that side relaxed into, which can lie within the sheet, or at which the proposed paths stopped at over 3.2 Å from the middle on that side, if the way from there has the same top. A barrier is the path's top over that landing, so it leaves out the energy to get away again afterwards. The binding energy is the free atom's and the empty sheet's, less that of the deepest minimum that counts, which needn't lie on the path. A height is over the sheet's middle plane, as that lies about the atom. The solid metal is hcp Ti. An atom is out of its place if it has lost over half of its bonds or, except at a landing, if the guest has taken its site. Such exchanges weren't searched for, and can lie much deeper.", "empty_sheet": {"cell": "In32Se32", "unstrained_lattice_constant_A": 4.007, "faces_are_alike": true, "widest_straight_channel_radius_to_the_nuclei_A": 2.31, "cell_moment_muB": {"r²SCAN+rVV10": 0.0, "HSE06+rVV10": 0.0, "rev-vdW-DF2": 0.0, "RPBE": 0.0}, "highest_filled_and_lowest_empty_level_from_the_upper_vacuum_eV": {"r²SCAN+rVV10": [-6.32, -4.19], "HSE06+rVV10": [-6.59, -4.11]}}, "free_atom_moment_muB": {"r²SCAN+rVV10": 4.0, "HSE06+rVV10": 2.0, "rev-vdW-DF2": 3.47, "RPBE": 3.67}, "outcome": "A trap lies on the path, out of which the atom has to climb about 1.3 eV in r²SCAN+rVV10, more than the barrier from above. The highest hop stays outside the sheet, on one face, so the crossing itself is easier than the barrier. In r²SCAN+rVV10 the cell's moment is 4 μB at the upper landing and 2 at the top, so the barrier assumes that the spin changes freely on the way.", "energies": {"barrier_from_above_eV": {"r²SCAN+rVV10": 0.06, "HSE06+rVV10": 0.04, "rev-vdW-DF2": 0.02, "RPBE": 0.07}, "binding_energy_eV": {"r²SCAN+rVV10": 2.59, "HSE06+rVV10": 2.49, "rev-vdW-DF2": 3.07, "RPBE": 2.4}, "top_over_the_free_atom_eV": {"r²SCAN+rVV10": -1.54, "HSE06+rVV10": -1.44, "rev-vdW-DF2": -2.07, "RPBE": -1.42}, "top_over_the_deepest_minimum_eV": {"r²SCAN+rVV10": 1.05, "HSE06+rVV10": 1.04, "rev-vdW-DF2": 1.01, "RPBE": 0.98}, "deepest_minimum_over_the_solid_metal_eV": {"r²SCAN+rVV10": 2.29}, "top_over_the_solid_metal_eV": {"r²SCAN+rVV10": 3.34}}, "agreement": {"barrier_from_above": "The 4 functionals span 0.05 eV, and agree on the sign.", "binding_energy": "The 4 functionals span 0.67 eV (26% of r²SCAN+rVV10's value), and agree on the sign.", "top_over_the_free_atom": "The 4 functionals span 0.65 eV (42% of r²SCAN+rVV10's value), and agree on the sign."}, "landing_from_above": {"height_A": 4.21, "nearest_neighbours_A": {"Se": [2.68, 2.68, 2.68]}, "guest_hirshfeld_moment_muB": 2.56, "guest_bader_charge_e": 0.92, "largest_move_of_a_sheet_atom_A": 0.14, "cell_moment_muB": {"r²SCAN+rVV10": 4.0, "HSE06+rVV10": 2.0, "rev-vdW-DF2": 2.38, "RPBE": 3.04}, "about_the_moments": "On the finer k-mesh r²SCAN+rVV10 gives the cell 3.56 μB, so these moments, and the splitting of any levels, come partly from the coarser one.", "highest_filled_and_lowest_empty_level_from_the_upper_vacuum_eV": {"r²SCAN+rVV10": [-3.98, -3.91], "HSE06+rVV10": [-4.03, -3.85]}}, "deepest_minimum": {"height_A": 0.0, "nearest_neighbours_A": {"Se": [2.58, 2.58], "In": [2.69, 2.7, 3.17, 3.17, 3.18, 3.18]}, "guest_hirshfeld_moment_muB": 1.5, "guest_bader_charge_e": 1.02, "sheet_bonds_opened": ["In–In from 2.79 to 3.31 Å"], "largest_move_of_a_sheet_atom_A": 0.43, "cell_moment_muB": {"r²SCAN+rVV10": 2.0, "HSE06+rVV10": 2.0, "rev-vdW-DF2": 2.0, "RPBE": 2.0}, "highest_filled_and_lowest_empty_level_from_the_upper_vacuum_eV": {"r²SCAN+rVV10": [-5.01, -4.13], "HSE06+rVV10": [-5.16, -4.04]}}, "top_of_the_path": {"height_A": 3.97, "nearest_neighbours_A": {"Se": [2.61, 2.61, 2.74]}, "guest_hirshfeld_moment_muB": 2.38, "guest_bader_charge_e": 0.97, "largest_move_of_a_sheet_atom_A": 0.18, "cell_moment_muB": {"r²SCAN+rVV10": 2.0, "HSE06+rVV10": 2.0, "rev-vdW-DF2": 2.0, "RPBE": 2.0}, "about_the_moments": "On the finer k-mesh r²SCAN+rVV10 gives the cell 3.56 μB, so these moments, and the splitting of any levels, come partly from the coarser one.", "highest_filled_and_lowest_empty_level_from_the_upper_vacuum_eV": {"r²SCAN+rVV10": [-4.02, -3.96], "HSE06+rVV10": [-4.06, -3.84]}, "energy_of_bending_the_sheet_alone_eV": 0.3}, "lower_minimum_with_an_atom_of_the_sheet_out_of_its_place": {"under_the_deepest_that_counts_eV": 0.41, "height_A": 3.06, "from_the_axis_A": 0.84, "nearest_neighbours_A": {"Se": [2.29, 2.66, 2.66], "In": [2.76, 2.76]}, "sheet_bonds_opened": ["In–Se from 2.64 to 3.94 Å", "In–Se from 2.64 to 3.93 Å"]}, "path": {"about": "From above to below, in r²SCAN+rVV10, without the finer mesh. Energies count from the landing from above, and the images' include the smearing's entropy.", "steps": [{"minimum_eV": 0.0, "height_A": 4.21, "nearest_neighbours_A": {"Se": [2.68, 2.68, 2.68]}}, {"hop": "climbed", "top_eV": 0.05, "images_height_A": [4.21, 3.97, 3.43, 3.02, 3.03, 2.95, 3.06], "images_eV": [0.0, 0.05, -0.4, -0.89, -0.92, -1.12, -1.22], "images_cell_moment_muB": [4.0, 2.0, 2.0, 2.0, 2.0, 0.0, 0.0]}, {"minimum_eV": -1.22, "height_A": 3.06, "nearest_neighbours_A": {"Se": [2.29, 2.66, 2.66], "In": [2.76, 2.76]}}, {"hop": "climbed", "top_eV": -0.13, "images_height_A": [3.06, 2.96, 2.86, 2.21, 1.85, 1.69, 1.29, 0.94], "images_eV": [-1.22, -1.04, -0.81, -0.13, -0.51, -0.45, -0.55, -0.69], "images_cell_moment_muB": [0.0, 0.0, 2.0, 2.0, 0.0, 2.0, 2.0, 2.0], "its_dips_relaxed": [{"minimum_eV": -0.69, "height_A": 0.94, "nearest_neighbours_A": {"In": [2.72, 2.78, 2.78, 2.9, 3.16, 3.16], "Se": [2.81, 2.81, 2.9]}}]}, {"minimum_eV": -0.69, "height_A": 0.94, "nearest_neighbours_A": {"In": [2.72, 2.78, 2.78, 2.88, 3.18, 3.18], "Se": [2.81, 2.81, 2.91]}}, {"hop": "climbed", "top_eV": -0.27, "images_height_A": [0.94, 0.95, 0.81, 0.6, 0.39, 0.35], "images_eV": [-0.69, -0.68, -0.41, -0.27, -0.39, -0.44], "images_cell_moment_muB": [2.0, 2.0, 2.0, 2.0, 2.0, 2.0]}, {"minimum_eV": -0.44, "height_A": 0.35, "nearest_neighbours_A": {"In": [2.69, 2.77, 2.94, 3.07, 3.14], "Se": [2.78, 2.81, 2.81]}}, {"hop": "climbed", "top_eV": -0.39, "images_height_A": [0.35, 0.39, 0.04, -0.06, -0.35], "images_eV": [-0.44, -0.39, -0.79, -0.65, -0.44], "images_cell_moment_muB": [2.0, 2.0, 2.0, 2.0, 2.0], "its_dips_relaxed": [{"minimum_eV": -0.8, "height_A": -0.0, "nearest_neighbours_A": {"Se": [2.58, 2.58], "In": [2.7, 2.7, 3.18, 3.18, 3.18, 3.18]}}]}, {"minimum_eV": -0.44, "height_A": -0.35, "nearest_neighbours_A": {"In": [2.69, 2.77, 2.94, 3.07, 3.14], "Se": [2.78, 2.81, 2.81]}}, {"hop": "a copy of another by symmetry", "top_eV": -0.27, "images_height_A": [-0.35, -0.39, -0.6, -0.81, -0.95, -0.94], "images_eV": [-0.44, -0.39, -0.27, -0.41, -0.68, -0.69], "images_cell_moment_muB": [2.0, 2.0, 2.0, 2.0, 2.0, 2.0]}, {"minimum_eV": -0.69, "height_A": -0.94, "nearest_neighbours_A": {"In": [2.72, 2.78, 2.78, 2.88, 3.18, 3.18], "Se": [2.81, 2.81, 2.91]}}, {"hop": "a copy of another by symmetry", "top_eV": -0.13, "images_height_A": [-0.94, -1.29, -1.69, -1.85, -2.21, -2.86, -2.96, -3.06], "images_eV": [-0.69, -0.55, -0.45, -0.51, -0.13, -0.81, -1.04, -1.22], "images_cell_moment_muB": [2.0, 2.0, 2.0, 0.0, 2.0, 2.0, 0.0, 0.0], "its_dips_relaxed": [{"minimum_eV": -0.69, "height_A": -0.94, "nearest_neighbours_A": {"In": [2.72, 2.78, 2.78, 2.9, 3.16, 3.16], "Se": [2.81, 2.81, 2.9]}}]}, {"minimum_eV": -1.22, "height_A": -3.06, "nearest_neighbours_A": {"Se": [2.29, 2.66, 2.66], "In": [2.76, 2.76]}}, {"hop": "a copy of another by symmetry", "top_eV": 0.05, "images_height_A": [-3.06, -2.95, -3.03, -3.02, -3.43, -3.97, -4.21], "images_eV": [-1.22, -1.12, -0.92, -0.89, -0.4, 0.05, 0.0], "images_cell_moment_muB": [0.0, 0.0, 2.0, 2.0, 2.0, 2.0, 4.0]}, {"minimum_eV": 0.0, "height_A": -4.21, "nearest_neighbours_A": {"Se": [2.68, 2.68, 2.68]}}]}, "structures": {"about": "Cartesian positions in Å, from r²SCAN+rVV10, of the guest and of 24 of the sheet's atoms about its way.", "cell": [[16.03, 0.0, 0.0], [-8.015, 13.882, 0.0], [0.0, 0.0, 19.0]], "empty": ["In 0.00 2.31 1.39", "In 0.00 2.31 -1.39", "Se 2.00 1.16 2.67", "Se 2.00 1.16 -2.67", "Se 0.00 4.63 2.67", "Se 0.00 4.63 -2.67", "In 2.00 -1.16 1.39", "In 2.00 -1.16 -1.39", "Se 4.01 -2.31 2.67", "Se 4.01 -2.31 -2.67", "In 4.01 2.31 1.39", "In 4.01 2.31 -1.39", "Se -4.01 -2.31 2.67", "Se -4.01 -2.31 -2.67", "In -4.01 2.31 1.39", "In -4.01 2.31 -1.39", "Se -2.00 1.16 2.67", "Se -2.00 1.16 -2.67", "In 0.00 -4.63 1.39", "In 0.00 -4.63 -1.39", "In -2.00 -1.16 1.39", "In -2.00 -1.16 -1.39", "Se 0.00 -2.31 2.67", "Se 0.00 -2.31 -2.67"], "landing_from_above": ["Ti 0.00 0.00 4.13", "In 0.00 2.38 1.27", "In 0.00 2.33 -1.53", "Se 1.92 1.11 2.62", "Se 2.03 1.17 -2.74", "Se 0.00 4.61 2.67", "Se 0.00 4.68 -2.71", "In 2.06 -1.19 1.27", "In 2.02 -1.17 -1.53", "Se 3.99 -2.31 2.67", "Se 4.05 -2.34 -2.71", "In 4.05 2.34 1.43", "In 4.00 2.31 -1.39", "Se -3.99 -2.31 2.67", "Se -4.05 -2.34 -2.71", "In -4.05 2.34 1.43", "In -4.00 2.31 -1.39", "Se -1.92 1.11 2.62", "Se -2.03 1.17 -2.74", "In 0.00 -4.68 1.43", "In 0.00 -4.61 -1.39", "In -2.06 -1.19 1.27", "In -2.02 -1.17 -1.53", "Se 0.00 -2.22 2.63", "Se 0.00 -2.35 -2.74"], "deepest_minimum": ["Ti 2.00 0.63 0.01", "In -0.17 2.48 1.40", "In -0.16 2.48 -1.40", "Se 2.00 1.38 2.48", "Se 2.00 1.37 -2.47", "Se -0.02 4.73 2.72", "Se -0.02 4.73 -2.73", "In 2.00 -1.50 1.66", "In 2.00 -1.50 -1.65", "Se 4.13 -2.48 2.91", "Se 4.13 -2.47 -2.91", "In 4.17 2.48 1.40", "In 4.17 2.48 -1.40", "Se -3.98 -2.28 2.62", "Se -3.98 -2.28 -2.62", "In -4.02 2.29 1.39", "In -4.02 2.29 -1.39", "Se -2.01 1.14 2.67", "Se -2.01 1.14 -2.67", "In -0.03 -4.63 1.40", "In -0.03 -4.64 -1.40", "In -1.88 -1.20 1.41", "In -1.88 -1.20 -1.40", "Se -0.12 -2.48 2.91", "Se -0.12 -2.47 -2.91"], "top_of_the_path": ["Ti 0.00 0.32 3.90", "In 0.00 2.32 1.33", "In 0.00 2.30 -1.46", "Se 2.09 1.11 2.55", "Se 2.03 1.17 -2.69", "Se 0.00 4.56 2.70", "Se 0.00 4.63 -2.66", "In 2.08 -1.23 1.27", "In 2.02 -1.19 -1.52", "Se 4.02 -2.33 2.67", "Se 4.06 -2.35 -2.71", "In 4.16 2.41 1.38", "In 4.03 2.33 -1.42", "Se -4.02 -2.33 2.67", "Se -4.06 -2.35 -2.71", "In -4.16 2.41 1.38", "In -4.03 2.33 -1.42", "Se -2.09 1.11 2.54", "Se -2.03 1.17 -2.69", "In 0.00 -4.61 1.43", "In 0.00 -4.59 -1.39", "In -2.08 -1.23 1.27", "In -2.02 -1.19 -1.52", "Se 0.00 -2.14 2.69", "Se 0.00 -2.33 -2.76"]}, "run_times": ["relaxation with r²SCAN+rVV10 in our DFT code (4 atoms): 9 s on 8 vCPUs (AMD EPYC).", "starting structures, relaxed by the learned potential PET-MAD-S 1.6 (64 atoms): 29 s on 4 vCPUs (AMD EPYC).", "r²SCAN+rVV10 relaxations in our DFT code, with searches for lower electronic states, 15 runs (64 to 65 atoms): 48 to 725 s each on 16 vCPUs (AMD EPYC, Intel Xeon).", "a search for resting places and paths, by the learned potential PET-MAD-S 1.6 (65 atoms): 629 s on 8 vCPUs (AMD EPYC).", "r²SCAN+rVV10 climbing elastic band in our DFT code, with a search for lower electronic states at its top, 5 runs (65 atoms): 1,263 to 3,354 s each on 16 vCPUs (AMD EPYC, Intel Xeon).", "single points in our DFT code, with searches for lower electronic states, by r²SCAN+rVV10, rev-vdW-DF2, RPBE, 7 runs (1 to 65 atoms): 197 to 1,029 s each on 16 vCPUs (AMD EPYC).", "HSE06+rVV10 single point in our DFT code, started from r²SCAN+rVV10's, with searches for lower electronic states, 4 runs (64 to 65 atoms): 27 to 45 s each on one H200.", "single points in our DFT code, with searches for lower electronic states, by r²SCAN+rVV10 (64 atoms): 57 s on 16 vCPUs (AMD EPYC).", "HSE06+rVV10 single point in our DFT code, started from r²SCAN+rVV10's, with searches for lower electronic states (1 atoms): 15 s on one H100.", "r²SCAN+rVV10 single points of the free atom in our DFT code, from 2 starts of its spin, with searches for lower electronic states (1 atoms): 104 s on 8 vCPUs (AMD EPYC).", "rev-vdW-DF2 single points of the free atom in our DFT code, from 2 starts of its spin, with searches for lower electronic states (1 atoms): 72 s on 8 vCPUs (AMD EPYC).", "RPBE single points of the free atom in our DFT code, from 2 starts of its spin, with searches for lower electronic states (1 atoms): 42 s on 8 vCPUs (AMD EPYC).", "HSE06+rVV10 single points of the free atom in our DFT code, from 2 starts of its spin, with searches for lower electronic states (1 atoms): 213 s on 8 vCPUs (AMD EPYC).", "r²SCAN+rVV10 relaxation of the solid metal in our DFT code (2 atoms): 10 s on 8 vCPUs (AMD EPYC)."]}